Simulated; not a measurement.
{"formula": "Y2BiNpO8", "space_group": "Cmmm", "property": "Bader charges", "method": {"name": "r²SCAN, with Bader's analysis of the density", "program": "our DFT code", "known_error": "In our tests on over 100 crystals, our DFT code's and VASP's mean charges of an element differed by 0.01 e in the median, and by about 0.3 e at most, in perchlorates, where our DFT code's match a calculation with all the electrons."}, "notes": ["Sites are numbered by element in the order of the structure's list, and are given only where an element's atoms differ by 0.05 e or more.", "A Bader charge is not an oxidation state: in a salt it's usually smaller, and in an alloy it also counts how the atoms share the space.", "Our own script averages the atoms' charges, and gives any maximum of the density on a bond between two like atoms of a non-metal or metalloid to those atoms.", "The values leave out spin–orbit coupling.", "The remaining notes are on the crystal's structure and ground state.", "A partly filled 5f shell has several states in r²SCAN, and a calculation can end in one that is up to 0.1 eV per atom above the lowest, with another gap and another ranking of the magnetic orders.", "The ground state's moments on neptunium are the spins alone, without the orbital moments that spin–orbit coupling brings. The real moments on neptunium, and their order, may be quite different, or they may vanish.", "r²SCAN puts the filled 5f levels of neptunium too high and the empty ones too low, so the real gap may be much wider than r²SCAN's, as it was by 1.5 to 2 eV in our tests of three dioxides.", "r²SCAN can choose the wrong magnetic order, or give one to a crystal that really has none."], "structure": {"cell": {"a": 6.991, "b": 7.239, "c": 7.031}, "sites": [["Y", "4k", 0, 0, 0.251], ["Bi", "2b", 0.5, 0, 0], ["Np", "2c", 0.5, 0, 0.5], ["O", "4g", 0.1937, 0, 0], ["O", "4h", 0.2096, 0, 0.5], ["O", "8n", 0, 0.3142, 0.269]], "relaxed_in": "r²SCAN", "starting_structure": "a calculated one from the Alexandria database"}, "values": {"mean_charges_e": {"Y": 2.28, "Bi": 2.23, "Np": 2.83, "O": -1.2}, "charges_of_unlike_sites_e": {"O1": -1.24, "O2": -1.21, "O3": -1.18}, "mean_basin_volumes_Å3": {"Y": 12.6, "Bi": 16.2, "Np": 14.3, "O": 15.3}}, "ground_state": {"method": "r²SCAN", "program": "our DFT code", "energy_above_hull_meV_per_atom": 81, "magnetic_order": "antiferromagnetic"}, "run_times": {"this_property": ["Our DFT code, r²SCAN single point with Bader charges (24 atoms, 108 k-points, spin-polarised): 70 s on 16 vCPUs (Intel Xeon)."]}}